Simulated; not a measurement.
{"formula": "Cr5Se6S2", "space_group": "P-3m1", "property": "plasma frequency and Fermi velocity", "method": {"name": "r²SCAN", "program": "The DFT code and BoltzTraP2 26.3.1", "known_error": "In our tests on 28 metals, its plasma frequencies missed the measured ones by 13% in the median and were mostly too high, most of all in the magnets Fe and FeSn, at 1.7 and 2.6 times the measured."}, "notes": ["BoltzTraP2 interpolated the bands from 287 irreducible k-points. The sums over the Fermi surface are at 300 K, without spin–orbit coupling. The plasma frequency is Drude's, unscreened. All electrons are taken to have one mean free path λ, which isn't calculated. Correlations that make electrons heavier are left out.", "These are the figures of the magnetic order that is given, and can change much with that order.", "The remaining notes are on the crystal's structure and ground state.", "A non-collinear magnetic order, of which none was calculated, may be lower.", "Without a U, r²SCAN can turn an insulating sulfide or selenide with moments into a metal, as r²SCAN did GaV₄S₈ in our tests, though most such metals had no gap in HSE06 either.", "r²SCAN can give a metal moments that are too large, or that the real one lacks, and can choose the wrong order.", "r²SCAN's large moments on Cr made several metals' volumes over 5% too large in our tests."], "caution": "The crystal's structure or ground state is in some doubt; see the notes after the results.", "structure": {"cell": {"a": 7.212, "c": 5.735}, "sites": [["Cr", "1a", 0, 0, 0], ["Cr", "1b", 0, 0, 0.5], ["Cr", "3e", 0.5, 0, 0], ["Se", "6i", 0.1667, 0.8333, 0.2515], ["S", "2d", "1/3", "2/3", 0.7999]], "relaxed_in": "r²SCAN", "starting_structure": "a calculated one, made by putting other elements into a structure from the Materials Project or the Crystallography Open Database and relaxing it with the learned potential PET-OMat"}, "values": {"plasma_frequency_eV": 1.62, "rms_fermi_velocity_1e5_m_per_s": 2.76, "resistivity_times_mean_free_path_1e-16_ohm_m2": 55.1, "lowest_plasma_frequency_eV": 1.24, "highest_plasma_frequency_eV": 1.78, "resistivity_times_mean_free_path_along_best_axis_1e-16_ohm_m2": 45.9, "resistivity_times_mean_free_path_along_worst_axis_1e-16_ohm_m2": 92.3, "spin_polarisation_of_current_percent": 65}, "ground_state": {"method": "r²SCAN", "program": "dft", "energy_above_hull_meV_per_atom": 41, "magnetic_order": "ferrimagnetic"}, "notes_on_the_results": {"notes": ["The plasma frequency is 1.78 eV in the ab plane and 1.24 along c, with a root mean square of 1.62.", "The resistivity times λ is 45.9 × 10⁻¹⁶ Ω m² in the ab plane and 92.3 along c, with a harmonic mean of 55.1.", "The mean plasma frequency is 1.47 eV for the majority spin and 0.68 eV for the minority spin, which add in squares. In these sums the two spins have 0.23 and 0.03 states per eV and atom, with root-mean-square velocities of 2.69 and 3.16 × 10⁵ m/s. With one relaxation time, the current's spin polarisation is 65%, in favour of the majority spin.", "The remaining notes are on the crystal's structure and ground state.", "Against the structure on which the magnetic orders were first compared, the lowest one's relaxation strains the crystal by up to 3.7%."]}, "run_times": {"this_property": ["r²SCAN single point with band energies, 5 runs (13 atoms, 432 k-points, spin-polarised): from 28 s (bands at 100 k-points) to 51 s (bands at 320 k-points) on 16 vCPUs, summing to 3.1 min.", "BoltzTraP2, band interpolation and Boltzmann transport, 3 runs (13 atoms): from 4 s (7 bands, 100 irreducible k-points) to 6 s (8 bands, 287 irreducible k-points) on 4 vCPUs (AMD EPYC), summing to 15 s.", "Together these used 51 vCPU-minutes."]}}